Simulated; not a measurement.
{"material": "amorphous Sn₀.₉Ta₀.₁O₂.₀₅ on GaN", "family": "amorphous insulators on GaN and silicon carbide", "design": {"channel": "GaN", "host": "Sn", "guest": "Ta", "share": 0.1, "nitrogen": 0}, "what": "band alignment of amorphous Sn₀.₉Ta₀.₁O₂.₀₅ on GaN(0001)", "method": "The line-up is the mean of 10 stacks in r²SCAN, and the insulator's edges are the median of 6 vibrating cells in dielectric-dependent PBE0. All were quenched with the learned potential PET-MAD. The channel's edges are HSE06's, with spin–orbit coupling. The code is our DFT code, but for the channel's lattice and spin–orbit shift and the permittivity, which are VASP's. The interfaces are abrupt, with no interlayer. A stack has a gap if r²SCAN gives it over 0.3 eV at its one k-point. The others are averaged in, and the barriers are unsound if they are the majority. The optical permittivity is from r²SCAN in VASP.", "check_against_measurements": {"summary": "Barriers for holes were compared with 18 photoemission values from three groups, mostly of simple oxides on GaN. A change of insulator within one group's values was 0.63 eV off, against 1.03 eV for predicting no change, but among the metal oxides alone it was hardly better than predicting no change. Barriers for electrons failed the same check (1.6 eV off, no better than no change), and oxynitrides, the interface's own dipole and the other properties are unchecked.", "properties": {"barrier for holes": {"bar": "missed, with an error in a change of 0.63 eV, where 0.5 was allowed and predicting no change gives 1.03", "least_change_taken_as_resolved": "0.65 eV"}}, "failed": {"barrier for electrons": "an error in a change of 1.63 eV, against a bar of 0.50 and 1.60 for predicting no change"}}, "known_limit": "Against 12 measured cases on GaN and SiC, ten of this method's conduction edges were within about 0.8 eV, as often high as low. MgO's was about 3 eV too low, and that of an oxide of Al and Ti 1.5 eV too high. So a change in the barrier for electrons between insulators was no better than predicting none.", "caveats": ["By our own rule, a cell is partly crystallised if its cations' strongest Bragg peak is over half a perfect crystal's. Glassy ones have 0.15 to 0.4 of it, and some lie between.", "The hybrid's gaps of these glasses can miss those of real films by about 2 eV either way. Silica's is 9.9 eV against a measured 8.9 (Afanas'ev and Stesmans, 2000), and MgO's barriers on GaN are 2.3 eV for holes and 0.1 for electrons, against a measured 1.2 and 2.8 (Supardan and colleagues, 2019)."], "percent_of_stacks_with_a_gap": 100.0, "channel_gap_ev": 3.154, "values": {"electron_barrier_ev": -0.83, "hole_barrier_ev": 1.086, "insulator_gap_ev": 3.41, "density_g_cm3": 6.238, "optical_permittivity": 3.985}, "standard_errors_of_sampling": {"electron_barrier_ev": 0.114, "hole_barrier_ev": 0.124, "insulator_gap_ev": 0.058, "density_g_cm3": 0.064, "optical_permittivity": 0.04}, "partly_crystallised_but_counted_with_the_rest": {"stacks": "0 of 10", "cells_of_the_glass": "0 of 6"}, "definitions": "The barrier for holes is the channel's valence edge less the insulator's, and that for electrons is the insulator's conduction edge less the channel's. By our own rule, the glass's valence edge passes over one filled level for every 20 anions, which in oxides usually puts it 0.2 to 0.7 eV under the highest, and with nitrogen can put it further. Its conduction edge passes over up to as many empty levels that are spread over fewer than ten atoms.", "run_times": ["r²SCAN and HSE06 on the channel's crystal in our DFT code (4 atoms): 11 s on 16 vCPUs (Intel Xeon).", "melt, quench and vibrations of the glass with PET-MAD, 6 runs (110 atoms): 2,074 to 2,955 s each on 4 vCPUs (AMD EPYC).", "r²SCAN relaxation of the glass in our DFT code, 6 runs (110 atoms): 148 to 590 s each on 16 vCPUs (AMD EPYC, Intel Xeon).", "levels of the glass in our DFT code, once with HSE06 and twice with dielectric-dependent PBE0, 6 runs (110 atoms): 333 to 994 s each on 16 vCPUs (AMD EPYC, Intel Xeon).", "melt and quench of the insulator on the channel with PET-MAD, 10 runs (293 atoms): 1,100 to 2,008 s each on 16 vCPUs (AMD EPYC).", "r²SCAN relaxation of the stack in our DFT code, 10 runs (383 atoms): 364 to 885 s each on 16 vCPUs (AMD EPYC, Intel Xeon)."]}